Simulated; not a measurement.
{"reaction": "GeH2(NMe2)2 → GeH(NMe2)2 + H", "what": "Loss of H from bis(dimethylamino)germane as a radical, in the gas", "ligands": {"NMe2": "dimethylamido"}, "about": "Each species is calculated as one uncharged molecule in vacuum, in its lowest form found, whatever its form in a real solid, liquid or vapour. Molecules are chosen to fill series, and some have never been made.", "series": ["Loss of H from MH2(NMe2)2 as a radical, in the gas", "Loss of X from Ge(NMe2)2X2 as a radical, in the gas", "Loss of H from GeH2Z2 as a radical, in the gas", "Loss of H from GeHₙ(NMe2)₄₋ₙ as a radical, in the gas"], "method": {"program": "The DFT code, in Gaussian basis sets, with all electrons and scalar relativity (X2C).", "structures": "Shapes, conformers and spins were searched with the learned potential OrbMol-v2. The lowest few of each spin were then relaxed in PBE0-D3(BJ), which also gave the harmonic vibrations. That used x2c-TZVPPall on C and H, and the energies' basis on other atoms.", "energies": "Single points on those structures, each with a search for lower electronic states, in x2c-TZVPPall (quadruple zeta from K on) with added diffuse functions, and with no counterpoise correction. Open shells are unrestricted, and so is a singlet where that lowers it. Each species has the spin that is lowest in ωB97M-V, which is the main method. ωB97M(2) is a double hybrid.", "CCSD(T)": "On restricted Hartree–Fock orbitals, in x2c-TZVPPall, plus MP2's change on going to x2c-QZVPPall with added diffuse functions. Hf to Hg instead have cc-pwCVTZ-PP and cc-pwCVQZ-PP, with core potentials. The valence is correlated, with any shells just under it, and the rest is frozen. It isn't extrapolated to a complete basis.", "thermal_terms": "An ideal gas at 1 bar, of rigid rotors with PBE0-D3(BJ)'s unscaled harmonic vibrations. The entropy of modes under about 100 cm⁻¹ is damped by Grimme's formula. Only one conformer counts, so entropies and free energies of floppy molecules are rough. All the methods share these terms, and the spin–orbit shift.", "charges_and_bond_orders": "Intrinsic charges and spin populations come from the DFT code's own form of intrinsic atomic orbitals, and bond orders are Wiberg–Mayer indices in similar orbitals.", "spin_orbit_coupling": "Only degenerate radicals' first-order lowering is counted, from their PBE0 orbitals, or for a free atom from the DFT code's built-in PBE atom."}, "check_against_measurements": "On 36 measured main-group bond enthalpies (nearly all to H, halogens or alkyls, and none of them to Ga or In), ωB97M-V is off by a mean of 10 kJ/mol (3.1%), and passes the marks that were set beforehand. Its changes between like molecules are 18% off, and 40 of the 40 clear ones have the right sign. The other methods' mean errors are PBE0-D3(BJ) 4.7% on 39, r²SCAN-D4 5.4% on 39, ωB97M(2) 3.3%, CCSD(T) 3.3% on 38. Cases that the two ωB97M functionals were probably fitted to don't count for those.", "check_of_the_search": "Of 139 random reactions that were searched again, with 2.5 times the effort and other random starts, 0 of 263 species and 2 of 32 saddles came out over 4 kJ/mol lower. The largest fall in a barrier was 41 kJ/mol (13%). The reaction enthalpies moved by a mean of 0.1 kJ/mol (0.04%). That leaves out 1 whose repeat hadn't ended.", "products_less_reactants": {"enthalpy_at_298_K_kJ_per_mol": {"ωB97M-V": 336.0, "PBE0-D3(BJ)": 320.9, "r²SCAN-D4": 315.0, "ωB97M(2)": 340.8, "CCSD(T)": 343.3}, "agreement": "The 5 values agree on its sign. They span 28 kJ/mol, or 8% of ωB97M-V's.", "its_parts_kJ_per_mol": {"ωB97M-V electronic energy": 354.0, "spin–orbit shift": 0.0, "PBE0-D3(BJ) zero-point energy": -24.0, "heating to 298 K": 6.0}, "PBE0-D3(BJ)_entropy_at_298_K_J_per_mol_K": 126, "ωB97M-V_Gibbs_energy_at_1_bar_kJ_per_mol": {"298 K": 298, "500 K": 272, "700 K": 245}, "D3(BJ)_dispersion's_part_of_PBE0's_value_kJ_per_mol": 1.8}, "the_broken_bond_in_PBE0-D3(BJ)": {"ligand": "H", "distances_Å": {"Ge–H": 1.539}, "bond_order": 0.89, "relaxed_force_constant_N_per_m": 253, "ligand's_intrinsic_charge_e": -0.13, "ligand's_Bader_charge_e": -0.37, "electronic_energy_to_part_the_unrelaxed_fragments_kJ_per_mol": 346, "their_relaxation_afterwards_kJ_per_mol": {"the rest": -8, "the ligand": 0}}, "ceilings_on_the_rate": {"method": "A rough ceiling, as no path was searched: the equilibrium constant, times the rate at which the two products would rejoin if every collision of hard spheres 5 Å across did so, and at most kT/h. A barrier to rejoining, a change of spin or the need to line up makes the real rate lower, perhaps by powers of ten. It's the forward rate alone, in the high-pressure limit, so a small molecule at a reactor's pressure can be far slower, and a surface far faster. The rates aren't checked against measurements, and an error of 10 kJ/mol changes one 8-fold at 300 °C. The methods share their entropies, whose error can be tenfold too, and isn't in the spread.", "200 °C": {"log10_of_the_rate_per_s": {"ωB97M-V": -19.8, "PBE0-D3(BJ)": -18.2, "r²SCAN-D4": -17.5, "ωB97M(2)": -20.4, "CCSD(T)": -20.6}, "spread_across_methods_in_powers_of_ten": 3.1, "in_ωB97M-V": {"set_by": "the products' parting", "ΔH_kJ_per_mol": 338, "log10_of_the_prefactor_of_exp(−ΔH/RT)_per_s": 17.5}}, "300 °C": {"log10_of_the_rate_per_s": {"ωB97M-V": -13.3, "PBE0-D3(BJ)": -12.0, "r²SCAN-D4": -11.4, "ωB97M(2)": -13.8, "CCSD(T)": -14.0}, "spread_across_methods_in_powers_of_ten": 2.6, "in_ωB97M-V": {"set_by": "the products' parting", "ΔH_kJ_per_mol": 339, "log10_of_the_prefactor_of_exp(−ΔH/RT)_per_s": 17.6}}, "400 °C": {"log10_of_the_rate_per_s": {"ωB97M-V": -8.8, "PBE0-D3(BJ)": -7.6, "r²SCAN-D4": -7.2, "ωB97M(2)": -9.1, "CCSD(T)": -9.3}, "spread_across_methods_in_powers_of_ten": 2.2, "in_ωB97M-V": {"set_by": "the products' parting", "ΔH_kJ_per_mol": 340, "log10_of_the_prefactor_of_exp(−ΔH/RT)_per_s": 17.6}}}, "species": [{"species": "GeH2(NMe2)2", "name": "bis(dimethylamino)germane", "formula": "C4H14GeN2", "spin": "singlet", "starts_relaxed": {"by the learned potential": 32, "by DFT, until clearly higher": 3}, "in_PBE0-D3(BJ)": {"bonds_to_the_centre": [{"ligand": "H", "count": 2, "distances_Å": {"Ge–H": 1.539}, "bond_order": 0.89, "relaxed_force_constant_N_per_m": 253, "ligand's_intrinsic_charge_e": -0.13}, {"ligand": "NMe2", "count": 2, "distances_Å": {"Ge–N": 1.826}, "bond_order": 0.87, "relaxed_force_constant_N_per_m": 328, "ligand's_intrinsic_charge_e": -0.31}], "angles_degrees": {"H–Ge–H": [111], "H–Ge–N": [105, 115, 116], "N–Ge–N": [105]}, "centre's_charge_e": {"intrinsic": 0.89, "Bader": 1.81}, "dipole_moment_D": 0.09, "highest_filled_level_eV": -6.07, "orbital_gap_eV": 5.85, "zero_point_energy_kJ_per_mol": 472.4, "entropy_at_298_K_J_per_mol_K": 421, "strongest_harmonic_infrared_bands_[cm⁻¹,km/mol]": [[773, 230], [998, 150], [2089, 304], [2957, 445], [3030, 193]], "atoms_Å": "Ge 0.000 0.000 0.000; H -1.403 0.499 -0.391; H 0.945 1.176 0.307; C 0.180 -0.432 2.777; N 0.072 -1.060 1.485; C -0.744 -2.250 1.495; H -0.792 -0.134 3.200; H 0.647 -1.120 3.493; H 0.809 0.458 2.718; H -0.782 -2.685 0.495; H -1.776 -2.062 1.831; H -0.312 -2.998 2.170; C 1.826 -1.679 -1.300; N 0.515 -1.082 -1.379; C 0.134 -0.719 -2.720; H 1.857 -2.600 -1.892; H 2.624 -1.018 -1.676; H 2.056 -1.939 -0.265; H 0.826 -0.003 -3.191; H 0.106 -1.610 -3.358; H -0.864 -0.277 -2.727"}}, {"species": "GeH(NMe2)2", "name": "bis(dimethylamido)hydridogermanium", "formula": "C4H13GeN2", "spin": "doublet", "⟨S²⟩_in_ωB97M-V": 0.756, "starts_relaxed": {"by the learned potential": 32, "by DFT, until clearly higher": 3}, "in_PBE0-D3(BJ)": {"bonds_to_the_centre": [{"ligand": "H", "count": 1, "distances_Å": {"Ge–H": 1.559}, "bond_order": 0.92, "relaxed_force_constant_N_per_m": 222, "ligand's_intrinsic_charge_e": -0.1}, {"ligand": "NMe2", "count": 1, "distances_Å": {"Ge–N": 1.846}, "bond_order": 0.94, "relaxed_force_constant_N_per_m": 277, "ligand's_intrinsic_charge_e": -0.27}, {"ligand": "NMe2", "count": 1, "distances_Å": {"Ge–N": 1.859}, "bond_order": 0.97, "relaxed_force_constant_N_per_m": 258, "ligand's_intrinsic_charge_e": -0.23}], "angles_degrees": {"H–Ge–N": [104, 105], "N–Ge–N": [106]}, "centre's_charge_e": {"intrinsic": 0.59, "Bader": 1.29}, "centre's_intrinsic_spin_population": 0.54, "dipole_moment_D": 0.8, "highest_filled_level_eV": -4.98, "orbital_gap_eV": 2.77, "zero_point_energy_kJ_per_mol": 448.4, "entropy_at_298_K_J_per_mol_K": 433, "strongest_harmonic_infrared_bands_[cm⁻¹,km/mol]": [[987, 135], [1955, 209], [2969, 417], [3021, 73], [3033, 85]], "atoms_Å": "Ge 0.000 0.000 0.000; H -0.913 0.848 -0.937; C 2.144 -1.769 -0.596; N 1.302 -0.711 -1.099; C 1.051 -0.830 -2.514; H 1.737 -2.770 -0.806; H 2.273 -1.684 0.484; H 3.138 -1.717 -1.056; H 1.990 -0.729 -3.073; H 0.611 -1.799 -2.791; H 0.381 -0.039 -2.852; C 2.241 1.118 1.418; N 0.861 1.274 1.045; C 0.067 1.940 2.046; H 2.668 2.099 1.657; H 2.386 0.478 2.302; H 2.807 0.698 0.586; H -0.967 2.039 1.709; H 0.460 2.948 2.220; H 0.059 1.416 3.012"}}, {"species": "H", "name": "hydrogen atom", "formula": "H", "smiles": "[H]", "spin": "doublet", "⟨S²⟩_in_ωB97M-V": 0.75}], "run_times": ["search over shapes, conformers and spins, with the learned potential OrbMol-v2, 2 runs (20 to 21 atoms): 132 to 179 s each on 4 vCPUs (AMD EPYC).", "PBE0-D3(BJ) relaxations and vibrations, in the DFT code, 2 runs (20 to 21 atoms): 297 to 421 s each on 8 vCPUs (AMD EPYC).", "single points in four functionals, with PBE0's charges and bond orders, in the DFT code, 2 runs (20 to 21 atoms): 83 to 120 s each on 8 vCPUs (AMD EPYC).", "PBE0-D3(BJ) relaxations and vibrations, in the DFT code (1 atoms): 4 s on 4 vCPUs (Intel Xeon).", "single points in four functionals, with PBE0's charges and bond orders, in the DFT code (1 atoms): 7 s on 4 vCPUs (Intel Xeon).", "CCSD(T) in a triple-zeta basis, and MP2 in a quadruple-zeta one, in the DFT code (21 atoms): 562 s on 16 vCPUs (AMD EPYC).", "CCSD(T) in a triple-zeta basis, and MP2 in a quadruple-zeta one, in the DFT code, in which at least one calculation stopped for want of memory (20 atoms): 137 s on 16 vCPUs (AMD EPYC).", "CCSD(T) in a triple-zeta basis, and MP2 in a quadruple-zeta one, in the DFT code (20 atoms): 1,190 s on 32 vCPUs (AMD EPYC).", "CCSD(T) in a triple-zeta basis, and MP2 in a quadruple-zeta one, in the DFT code (1 atoms): 2 s on 4 vCPUs (AMD EPYC).", "PBE0-D3(BJ) single points of the two unrelaxed fragments, in the DFT code (20 atoms): 11 s on 4 vCPUs (AMD EPYC)."]}